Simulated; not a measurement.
{"formula": "Pb2Br3Cl", "space_group": "C2/m", "property": "spin–orbit splittings at the band edges", "method": {"name": "r²SCAN with spin–orbit coupling", "program": "dft", "known_error": "In our tests on 11 semiconductors with no atom heavier than tellurium, r²SCAN's split-off energies were typically 5% under the measured ones (in Carrier and Wei, arXiv:cond-mat/0403409), while its gaps are usually too narrow, and its spin splittings have had only one test against measurement (Sakano et al., arXiv:1205.3005)."}, "notes": ["The bands, and so the gap, were made self-consistent with spin–orbit coupling, with no atom moved.", "The crystal has an inversion, which with time reversal keeps every level twofold, so no band's spins are split.", "Coordinates of k are in the reciprocal axes of the conventional cell.", "The remaining notes are on the crystal's structure and ground state.", "Without spin–orbit coupling, the gap in r²SCAN+rVV10 of a halide of Tl or Pb is typically about 10% too narrow.", "With spin–orbit coupling a gap in r²SCAN+rVV10 is usually too narrow, so it needn't be nearer the real one than the gap without."], "caution": "Some of these results are doubtful; see the notes after them.", "values": {"r²SCAN_gap_without_the_coupling_eV": 3.4, "r²SCAN_gap_with_the_coupling_eV": 2.77, "valence_top_at": "zone-boundary point k = (1, 0, 0)", "conduction_bottom_at": "near k = (0.75, 0, −0.5)", "valence_spin_splitting_meV": 0, "valence_spin_splitting_coefficient_α_eV_Å": 0, "conduction_spin_splitting_meV": 0, "conduction_spin_splitting_coefficient_α_eV_Å": 0}, "structure": {"cell": {"a": 17.175, "b": 4.468, "c": 11.674, "beta": 116.66}, "sites": [["Pb", "4i", 0.117, 0, 0.4244], ["Pb", "4i", 0.3613, 0, 0.1616], ["Br", "4i", 0.1559, 0, 0.0203], ["Br", "4i", 0.2768, 0, 0.3835], ["Br", "4i", 0.4464, 0, 0.7746], ["Cl", "4i", 0.0738, 0, 0.6553]], "relaxed_in": "r²SCAN+rVV10", "starting_structure": "a calculated one from the Open Quantum Materials Database"}, "ground_state": {"method": "r²SCAN+rVV10", "program": "dft", "energy_above_hull_meV_per_atom": 38, "magnetic_order": "none"}, "notes_on_the_results": {"notes": ["Without the coupling, the valence edge at the zone-boundary point k = (1, 0, 0) has three levels within 126 meV. With it, the second pair of levels there lies 54 meV lower than the first, and the third 193 meV lower. The closest fit to one threefold level has a split-off energy of 130 meV. That doesn't count as a value, since without the coupling another level lies 483 meV lower, and the coupling here may be strong enough to mingle the two.", "Without the coupling, the conduction edge isn't a threefold level that lies clear of the other bands, so it gets no split-off energy."]}, "run_times": {"this_property": ["r²SCAN single point, 2 runs (12 atoms): 11 s (30 k-points) and 33 s (108 k-points) on 4 vCPUs (Intel Xeon).", "r²SCAN single point with band energies, 2 runs (12 atoms, 30 k-points): 9 s (bands at 40 k-points) and 10 s (bands at 64 k-points) on 16 vCPUs (Intel Xeon).", "r²SCAN single point with band energies (12 atoms, 30 k-points, bands at 29 k-points): 18 s on 4 vCPUs (Intel Xeon).", "r²SCAN+SOC single point with band energies (12 atoms, 30 k-points, with a search for the band edges over many further k-points): 13 s on 16 vCPUs (AMD EPYC).", "Together these used 13 vCPU-minutes."]}}